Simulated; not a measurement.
{"series": "Capture at the (0/-1) level of Cd_Ga in wurtzite GaN, alone and with a neighbouring defect", "what_changes": "the neighbour", "about": "These values are gathered from the members' own records, and the series may have further members that aren't given here. A pair of members is compared in the methods that have both. The methods disagree on it if two put it in opposite orders, each by more than any stated margin, and it's otherwise too close to tell if one is within that margin. Signs are counted likewise. A percentage is null where the mean size is within the margin. Agreement between methods doesn't show that they're right.", "quantities": [{"quantity": "the level above the valence band, in eV", "methods_and_checks": ["DFT, in supercells of 120 to 224 sites, with the screened hybrid HSE06, r²SCAN with 1/ε∞ of exact exchange (DD-r²SCAN), the middle-range hybrid HISS and plain r²SCAN. Each has its own band edges and its own curves, along the line between the two charges' minima. A small v is a vacancy. HSE06's levels passed their lab check, missing 55 measured ones, mostly in Si, Ge and GaN, by 0.13 eV on average (10% of the gap), while HISS's and r²SCAN's failed it. HSE06's differences within a host missed by 0.14 eV, nearly their own mean size, its only three in oxides were about 0.4 eV too shallow, and no gate oxide or silicon nitride was checked."], "members": [{"member": "Cd_Ga", "DD-r²SCAN": 0.72, "HISS": 0.75, "r²SCAN": 0.23}, {"member": "Be_Ga–Cd_Ga", "note": "0 is never the stable charge. Its own record has further notes. It's outside the gap in r²SCAN.", "DD-r²SCAN": 0.46, "HISS": 0.74, "r²SCAN": -0.34}, {"member": "B_Ga–Cd_Ga", "DD-r²SCAN": 0.87, "HISS": 0.94}, {"member": "Cd_Ga–F_N", "note": "0 is never the stable charge. Its own record has further notes. In Cd_Ga–F_N(-1), F has left its site.", "HSE06": 2.89, "DD-r²SCAN": 3.15, "HISS": 3.39, "r²SCAN": 2.3}, {"member": "Cd_Ga–Mg_Ga", "HSE06": 0.36, "DD-r²SCAN": 0.59, "HISS": 0.59}, {"member": "Al_Ga–Cd_Ga", "HSE06": 0.48, "DD-r²SCAN": 0.73, "r²SCAN": 0.23}, {"member": "Cd_Ga–P_N", "note": "Its own record has further notes.", "HSE06": 1.29, "DD-r²SCAN": 1.51, "HISS": 1.58}, {"member": "Ca_Ga–Cd_Ga", "note": "Its own record has further notes.", "HSE06": 0.4, "DD-r²SCAN": 0.68, "HISS": 0.75}, {"member": "Cd_Ga–Sc_Ga", "HSE06": 0.46, "DD-r²SCAN": 0.71, "HISS": 0.74}, {"member": "Cd_Ga–Mn_Ga", "HSE06": 1.3, "DD-r²SCAN": 1.45, "HISS": 1.29, "r²SCAN": 1.22}, {"member": "Cd_Ga–Fe_Ga", "HSE06": 0.73, "DD-r²SCAN": 0.91, "HISS": 0.86, "r²SCAN": 0.69}, {"member": "Cd_Ga–Zn_Ga", "HSE06": 0.36, "DD-r²SCAN": 0.59, "HISS": 0.59, "r²SCAN": 0.21}, {"member": "As_N–Cd_Ga", "note": "Its own record has further notes.", "HISS": 1.81, "r²SCAN": 1.09}, {"member": "Cd_Ga–Cd_Ga", "HSE06": 0.38, "DD-r²SCAN": 0.6, "HISS": 0.6}, {"member": "Cd_Ga–In_Ga", "note": "Its own record has further notes.", "HSE06": 0.52, "DD-r²SCAN": 0.77}]}, {"quantity": "the mean of the two charges' relaxation energies, in eV", "methods_and_checks": ["DFT, in supercells of 120 to 224 sites, with the screened hybrid HSE06, r²SCAN with 1/ε∞ of exact exchange (DD-r²SCAN), the middle-range hybrid HISS and plain r²SCAN. Each has its own band edges and its own curves, along the line between the two charges' minima. A small v is a vacancy. These missed their lab check: 20 in HSE06, mostly in GaN, were too large by 0.17 eV on average (53% of their mean), as an offset and not a factor, though changes within a host were good to 28%."], "members": [{"member": "Cd_Ga", "note": "HSE06's and DD-r²SCAN's rest on an extended curve.", "HSE06": 0.37, "HISS": 0.58}, {"member": "Be_Ga–Cd_Ga", "note": "0 is never the stable charge. Its own record has further notes.", "HISS": 2.42}, {"member": "B_Ga–Cd_Ga", "note": "r²SCAN's rests on an extended curve.", "HSE06": 0.49, "HISS": 0.7, "r²SCAN": 0.24}, {"member": "Cd_Ga–F_N", "note": "0 is never the stable charge. Its own record has further notes. In Cd_Ga–F_N(-1), F has left its site. r²SCAN's rests on an extended curve.", "HSE06": 1.08, "DD-r²SCAN": 1.09, "HISS": 1.14, "r²SCAN": 1.0}, {"member": "Cd_Ga–Mg_Ga", "note": "HSE06's and DD-r²SCAN's rest on an extended curve.", "HSE06": 0.32, "DD-r²SCAN": 0.38, "HISS": 0.53, "r²SCAN": 0.17}, {"member": "Al_Ga–Cd_Ga", "note": "HSE06's and DD-r²SCAN's rest on an extended curve.", "HSE06": 0.39, "HISS": 0.59}, {"member": "Cd_Ga–P_N", "note": "Its own record has further notes.", "HSE06": 0.4, "DD-r²SCAN": 0.41, "HISS": 0.46, "r²SCAN": 0.35}, {"member": "Ca_Ga–Cd_Ga", "note": "Its own record has further notes. HSE06's and DD-r²SCAN's rest on an extended curve. In HSE06, DD-r²SCAN and HISS Ca_Ga–Cd_Ga(-1) changes its electronic state on the way to the conduction band, probably as its remaining hole hops to the carrier's atom.", "HSE06": 0.56, "DD-r²SCAN": 0.59, "HISS": 0.72}, {"member": "Cd_Ga–Sc_Ga", "note": "HSE06's and DD-r²SCAN's rest on an extended curve.", "HSE06": 0.41, "HISS": 0.6}, {"member": "Cd_Ga–Mn_Ga", "HSE06": 0.65, "DD-r²SCAN": 0.64, "HISS": 0.68, "r²SCAN": 0.58}, {"member": "Cd_Ga–Fe_Ga", "HSE06": 0.39, "DD-r²SCAN": 0.38, "r²SCAN": 0.39}, {"member": "Cd_Ga–Zn_Ga", "note": "HSE06's and DD-r²SCAN's rest on an extended curve.", "HSE06": 0.35, "DD-r²SCAN": 0.39, "HISS": 0.56, "r²SCAN": 0.17}, {"member": "As_N–Cd_Ga", "note": "Its own record has further notes.", "HSE06": 0.41, "HISS": 0.46, "r²SCAN": 0.36}, {"member": "Cd_Ga–Cd_Ga", "note": "HSE06's and DD-r²SCAN's rest on an extended curve.", "HSE06": 0.28, "DD-r²SCAN": 0.34, "HISS": 0.54, "r²SCAN": 0.17}, {"member": "Cd_Ga–In_Ga", "note": "Its own record has further notes.", "HSE06": 0.37, "HISS": 0.57, "r²SCAN": 0.21}]}, {"quantity": "the classical barrier to capturing an electron, in eV, where the level is in the gap and the curves give one under 2.5", "methods_and_checks": ["DFT, in supercells of 120 to 224 sites, with the screened hybrid HSE06, r²SCAN with 1/ε∞ of exact exchange (DD-r²SCAN), the middle-range hybrid HISS and plain r²SCAN. Each has its own band edges and its own curves, along the line between the two charges' minima. A small v is a vacancy. These missed their lab check: half of 16 in HSE06 were 0.12 to 2.3 eV where the measured activation energy is under 0.09, so a high one doesn't show that the real capture is slow."], "members": [{"member": "Cd_Ga"}, {"member": "Be_Ga–Cd_Ga", "note": "0 is never the stable charge. Its own record has further notes. DD-r²SCAN's rests on an extended curve. In HISS the carrier moves to other atoms on the way to the conduction band, and the curves follow it.", "HSE06": 0.05, "DD-r²SCAN": 0.01, "HISS": 0.02}, {"member": "B_Ga–Cd_Ga", "note": "r²SCAN's rests on an extended curve."}, {"member": "Cd_Ga–F_N", "note": "0 is never the stable charge. Its own record has further notes. In Cd_Ga–F_N(-1), F has left its site.", "DD-r²SCAN": 0.06, "HISS": 0.04}, {"member": "Cd_Ga–Mg_Ga", "note": "HSE06's is over 2.5."}, {"member": "Al_Ga–Cd_Ga", "note": "r²SCAN's rests on an extended curve."}, {"member": "Cd_Ga–P_N", "note": "Its own record has further notes."}, {"member": "Ca_Ga–Cd_Ga", "note": "Its own record has further notes. HSE06's, DD-r²SCAN's and HISS's rest on an extended curve. In HSE06, DD-r²SCAN and HISS Ca_Ga–Cd_Ga(-1) changes its electronic state on the way to the conduction band, probably as its remaining hole hops to the carrier's atom."}, {"member": "Cd_Ga–Sc_Ga", "note": "r²SCAN's rests on an extended curve."}, {"member": "Cd_Ga–Mn_Ga", "note": "HISS's rests on an extended curve."}, {"member": "Cd_Ga–Fe_Ga"}, {"member": "Cd_Ga–Zn_Ga", "note": "HSE06's is over 2.5."}, {"member": "As_N–Cd_Ga", "note": "Its own record has further notes."}, {"member": "Cd_Ga–Cd_Ga", "note": "HSE06's is over 2.5."}, {"member": "Cd_Ga–In_Ga", "note": "Its own record has further notes. r²SCAN's rests on an extended curve."}]}, {"quantity": "the classical barrier to capturing a hole, in eV, where the level is in the gap and the curves give one under 2.5", "methods_and_checks": ["DFT, in supercells of 120 to 224 sites, with the screened hybrid HSE06, r²SCAN with 1/ε∞ of exact exchange (DD-r²SCAN), the middle-range hybrid HISS and plain r²SCAN. Each has its own band edges and its own curves, along the line between the two charges' minima. A small v is a vacancy. These missed their lab check: half of 16 in HSE06 were 0.12 to 2.3 eV where the measured activation energy is under 0.09, so a high one doesn't show that the real capture is slow."], "members": [{"member": "Cd_Ga", "note": "HSE06's, DD-r²SCAN's, HISS's and r²SCAN's rest on an extended curve.", "HSE06": 0.02, "HISS": 0.04, "r²SCAN": 0.0}, {"member": "Be_Ga–Cd_Ga", "note": "0 is never the stable charge. Its own record has further notes.", "DD-r²SCAN": 0.07}, {"member": "B_Ga–Cd_Ga", "note": "HSE06's, DD-r²SCAN's, HISS's and r²SCAN's rest on an extended curve.", "HSE06": 0.05, "HISS": 0.06, "r²SCAN": 0.0}, {"member": "Cd_Ga–F_N", "note": "0 is never the stable charge. Its own record has further notes. In Cd_Ga–F_N(-1), F has left its site. HSE06's, DD-r²SCAN's, HISS's and r²SCAN's rest on an extended curve."}, {"member": "Cd_Ga–Mg_Ga", "note": "HSE06's, DD-r²SCAN's, HISS's and r²SCAN's rest on an extended curve.", "HSE06": 0.01, "DD-r²SCAN": 0.08, "HISS": 0.01, "r²SCAN": 0.0}, {"member": "Al_Ga–Cd_Ga", "note": "HSE06's, DD-r²SCAN's, HISS's and r²SCAN's rest on an extended curve.", "HSE06": 0.02, "DD-r²SCAN": 0.09, "HISS": 0.04, "r²SCAN": 0.0}, {"member": "Cd_Ga–P_N", "note": "Its own record has further notes."}, {"member": "Ca_Ga–Cd_Ga", "note": "Its own record has further notes. HSE06's, DD-r²SCAN's and HISS's rest on an extended curve.", "HSE06": 0.01, "DD-r²SCAN": 0.02, "HISS": 0.0, "r²SCAN": 0.0}, {"member": "Cd_Ga–Sc_Ga", "note": "HSE06's, DD-r²SCAN's, HISS's and r²SCAN's rest on an extended curve.", "HSE06": 0.01, "DD-r²SCAN": 0.07, "HISS": 0.03, "r²SCAN": 0.0}, {"member": "Cd_Ga–Mn_Ga", "note": "HSE06's, DD-r²SCAN's, HISS's and r²SCAN's rest on an extended curve."}, {"member": "Cd_Ga–Fe_Ga", "note": "HSE06's, DD-r²SCAN's, HISS's and r²SCAN's rest on an extended curve."}, {"member": "Cd_Ga–Zn_Ga", "note": "HSE06's, DD-r²SCAN's, HISS's and r²SCAN's rest on an extended curve.", "HSE06": 0.0, "DD-r²SCAN": 0.08, "HISS": 0.01, "r²SCAN": 0.0}, {"member": "As_N–Cd_Ga", "note": "Its own record has further notes. DD-r²SCAN's and r²SCAN's rest on an extended curve."}, {"member": "Cd_Ga–Cd_Ga", "note": "HSE06's, DD-r²SCAN's, HISS's and r²SCAN's rest on an extended curve.", "HSE06": 0.03, "HISS": 0.01, "r²SCAN": 0.01}, {"member": "Cd_Ga–In_Ga", "note": "Its own record has further notes. HSE06's, DD-r²SCAN's, HISS's and r²SCAN's rest on an extended curve.", "HSE06": 0.05, "HISS": 0.04, "r²SCAN": 0.01}]}]}